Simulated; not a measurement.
{"molecule": "W(CO)(PH3)", "what": "The cross section and rate for the ionisation of carbonyl(phosphine)tungsten by electrons, with its polarisability, in the gas", "formula": "CH3OPW", "ligands": {"CO": "carbonyl", "PH3": "phosphine"}, "about": "Each species is calculated as one molecule in vacuum, in its lowest form found. Molecules are chosen to fill series, and some have never been made.", "series": ["The ions of M(CO)(PH3), in the gas", "The ions of W(CO)L (L neutral), in the gas", "The ions of W(CO)ₙ(PH3), in the gas"], "method": {"structure": "The lowest form found of the neutral, a triplet, from starts that the learned potential OrbMol-v2 proposed. It was relaxed in ωB97X-D3(BJ), in PySCF.", "cross_section": "The binary-encounter-Bethe (BEB) model of Kim and Rudd (Phys. Rev. A 50, 3954), a formula with no fitted constant, on the binding and kinetic energies of Hartree–Fock orbitals from PySCF 2.15.1. Those are in def2-TZVP. The level with the largest share (89%) of the orbital that ωB97X-D3(BJ)'s ion lacks is moved to ωB97M-V's vertical ionisation energy, as is any that lies above that, and the others keep Hartree–Fock's energies, which are often too deep. The rates depend strongly on those levels, so they're rougher than the peak. It's the total over all the ions that a collision gives, but leaves out excitation followed by autoionisation. Orbitals of like energies are listed together. Atoms beyond Ne have that basis uncontracted, and SBKJC core potentials, after Huo and Kim (Chem. Phys. Lett. 319, 576). Ionisation from those cores is left out.", "on_G₀W₀'s_levels": "The same sum, on ωB97X-D3(BJ)'s orbitals in that basis, with their binding energies from PySCF's G₀W₀ (density-fitted, by analytic continuation), and with no level moved. Each estimates a band of the photoelectron spectrum, without spin–orbit coupling, though beyond about 20 eV a real band often breaks up into satellites. Levels that DFT puts deeper than 40 eV only keep DFT's energies, and are marked so. A level's make-up is Löwdin's, in the free atoms' orbitals. Each spin has levels of its own, which only roughly stand for the ion's multiplets.", "dipole_and_polarisability": "ωB97M-V without its VV10 term, in PySCF, with all electrons in x2c-TZVPPall and diffuse functions. The polarisability is the electronic part alone, from the dipole in small static fields."}, "checks_against_measurements": ["On 1 measured peak cross section of a transition metal's compound, BEB on Hartree–Fock's levels is off by 0.30 Å² (2.0%), but that is too few to judge. BEB on G₀W₀'s levels is off by 9.7%.", "The rates, and the cross sections away from the peak, aren't checked.", "On 23 measured first photoelectron bands of transition metals' compounds (mostly closed shells), G₀W₀ is off by a mean of 0.25 eV (2.6%) and at most 0.7 eV, which passes the limit of 5% that was set beforehand. Their deeper levels aren't checked.", "On 16 measured polarisabilities (of hydrides, halides, three metallocenes and OsO4), ωB97M-V is off by a mean of 0.31 Å³ (3.6%), which passes the limit of 6% that was set beforehand, as do its trends. It had no case like this one, so this counts as unchecked."], "vertical_ionisation_energy_eV": {"ωB97M-V": 6.58, "PBE0-D3(BJ)": 6.71, "r²SCAN-D4": 6.79, "B2GP-PLYP-D3(BJ)": 6.8, "CCSD(T)": 6.78}, "Hartree–Fock_orbitals_[binding_eV,kinetic_eV,electrons]": [[6.9, 38.4, 1, "moved to the ionisation energy"], [7.1, 35.0, 1], [8.0, 24.6, 1], [8.7, 41.7, 2], [9.3, 40.7, 1], [12.6, 25.6, 1], [12.9, 31.2, 1], [13.9, 46.8, 1], [14.1, 35.2, 1], [14.5, 31.4, 1], [15.0, 38.9, 1], [15.2, 17.3, 2], [15.6, 46.0, 1], [16.0, 34.7, 1], [16.0, 51.7, 1], [16.4, 41.9, 1], [19.1, 62.1, 1], [20.2, 60.5, 1], [24.2, 10.9, 2], [37.3, 74.5, 1], [38.1, 76.6, 1], [50.0, 50.2, 2], [51.2, 48.9, 1], [53.9, 48.7, 3], [90.9, 36.6, 1], [93.3, 36.0, 1], [306.8, 436.1, 2], [558.9, 794.4, 2]], "BEB_cross_section_Å²": {"8 eV": 0.361, "10 eV": 1.48, "12 eV": 2.68, "15 eV": 4.36, "20 eV": 7.41, "30 eV": 11.3, "50 eV": 14.0, "70 eV": 14.3, "100 eV": 13.6, "200 eV": 10.6, "500 eV": 6.15, "1000 eV": 3.71}, "its_peak": {"eV": 66, "Å²": 14.3}, "BEB_rate_coefficient_for_Maxwellian_electrons_m³_per_s": {"kT = 2 eV": {"value": 1.6e-15, "with_the_methods'_highest_and_lowest_ionisation_energies": [1.5e-15, 1.6e-15]}, "kT = 3 eV": {"value": 7.6e-15, "with_the_methods'_highest_and_lowest_ionisation_energies": [7.4e-15, 7.6e-15]}, "kT = 5 eV": {"value": 3.3e-14, "with_the_methods'_highest_and_lowest_ionisation_energies": [3.2e-14, 3.3e-14]}, "kT = 10 eV": {"value": 1.3e-13, "with_the_methods'_highest_and_lowest_ionisation_energies": [1.3e-13, 1.3e-13]}}, "on_G₀W₀'s_levels": {"G₀W₀_levels_[binding_eV,kinetic_eV,electrons,make-up]": [[6.4, 41.6, 1, "65% W 5d"], [6.9, 37.8, 1, "62% W 5d"], [7.1, 27.1, 1, "55% W 5d, 42% W 6s"], [7.1, 43.8, 1, "77% W 5d"], [7.2, 38.5, 1, "89% W 5d"], [7.4, 39.5, 1, "69% W 5d"], [11.5, 28.9, 1, "46% P 3p"], [11.8, 30.5, 1, "42% P 3p, 20% W 5d"], [13.1, 33.2, 1, "29% P 3p, 28% O 2p"], [13.1, 33.8, 1, "29% O 2p, 28% P 3p"], [13.3, 46.3, 2, "55% O 2p, 28% C 2p"], [13.5, 49.9, 2, "36% O 2p, 22% C 2p"], [13.9, 22.0, 1, "39% P 3p, 38% H 1s"], [14.1, 18.4, 1, "44% H 1s, 44% P 3p"], [14.5, 32.7, 1, "27% P 3p, 26% O 2p"], [14.5, 33.2, 1, "27% O 2p, 26% P 3p"], [16.9, 60.5, 2, "34% O 2p, 27% C 2s"], [21.3, 10.8, 2, "56% P 3s, 35% H 1s"], [31.7, 76.7, 2, "58% O 2s"], [46.1, 50.0, 2, "99% W 5p", "DFT's"], [47.3, 49.2, 4, "98% W 5p", "DFT's"], [82.5, 37.0, 2, "97% W 5s", "DFT's"], [280.9, 435.4, 2, "99% C 1s", "DFT's"], [522.6, 793.7, 2, "100% O 1s", "DFT's"]], "BEB_cross_section_Å²": {"8 eV": 0.84, "10 eV": 2.5, "12 eV": 3.94, "15 eV": 6.22, "20 eV": 9.86, "30 eV": 14.2, "50 eV": 16.9, "70 eV": 17.1, "100 eV": 16.1, "200 eV": 12.3, "500 eV": 7.09, "1000 eV": 4.26}, "its_peak": {"eV": 62, "Å²": 17.2}, "BEB_rate_coefficient_for_Maxwellian_electrons_m³_per_s": {"kT = 2 eV": 2.6e-15, "kT = 3 eV": 1.2e-14, "kT = 5 eV": 4.6e-14, "kT = 10 eV": 1.6e-13}, "agreement": "Its first level, at 6.41 eV, is 2% below ωB97M-V's vertical ionisation energy without its spin–orbit shift. Its peak is 20% above that on Hartree–Fock's levels, and its rate at kT = 3 eV is 51% above theirs."}, "in_ωB97M-V": {"dipole_moment_D": 4.67, "mean_polarisability_Å³": 16.5}, "atoms_in_ωB97X-D3(BJ)_Å": "W 0.000 0.000 0.000; C 0.605 1.752 -0.270; O 0.917 2.863 -0.480; P -1.646 0.922 -1.335; H -1.932 0.354 -2.602; H -1.537 2.270 -1.745; H -2.989 0.963 -0.883", "run_times": ["ωB97X-D3(BJ) relaxations of a neutral species, with its vibrations, and its single points in four functionals and with spin–orbit coupling, and its ions at that structure, its Hartree–Fock orbitals and its dipole in small fields, in PySCF (7 atoms): 2,925 s on 4 vCPUs (AMD EPYC).", "ωB97X-D3(BJ) single points of a neutral and its cation, with the neutral's Hartree–Fock orbitals and G0W0 levels, in PySCF (7 atoms): 47 s on 4 vCPUs (AMD EPYC)."]}